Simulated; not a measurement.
{"formula": "CsRb3Os2O8", "space_group": "P-3m1", "property": "a calculation that gave no result", "of": {"calculation": "magnetocrystalline anisotropy", "settings": {"functional": "r2SCAN", "self-consistent": false}}, "method": {"name": "magnetocrystalline anisotropy, for the crystal as relaxed in r²SCAN", "program": "dft"}, "notes": ["The remaining notes are on the crystal's structure and ground state.", "With spin–orbit coupling a gap in r²SCAN is usually too narrow, so it needn't be nearer the real one than the gap without.", "The magnetic orders were compared without spin–orbit coupling, which is strong on Os, and can change which is lowest.", "r²SCAN can choose the wrong magnetic order, or give one to a crystal that really has none."], "caution": "The crystal's structure or ground state is in some doubt; see the notes after the results.", "structure": {"cell": {"a": 6.327, "c": 8.915}, "sites": [["Cs", "1a", 0, 0, 0], ["Rb", "1b", 0, 0, 0.5], ["Rb", "2d", "1/3", "2/3", 0.1919], ["Os", "2d", "1/3", "2/3", 0.6856], ["O", "2d", "1/3", "2/3", 0.487], ["O", "6i", 0.1819, 0.8181, 0.7637]], "relaxed_in": "r²SCAN", "starting_structure": "a calculated one from the Alexandria database"}, "ground_state": {"method": "r²SCAN", "program": "dft", "energy_above_hull_meV_per_atom": 89, "magnetic_order": "antiferromagnetic"}, "notes_on_the_results": {"notes": ["The anisotropy is not settled, since second variation couldn't be solved, and self-consistent runs alone aren't made for an order of so low a symmetry. The finest k-mesh has 18 points, with a smearing of 0.05 eV.", "The remaining notes are on the crystal's structure and ground state.", "Without a U, the gap in r²SCAN of a compound with moments on an open d shell can be several times too narrow."]}, "run_times": {"this_calculation": ["r²SCAN single point with force-theorem magnetic anisotropy, stopped by an error (28 atoms, 18 k-points, spin-polarised): 38 s on 16 vCPUs (AMD EPYC).", "r²SCAN single point (28 atoms, 18 k-points, spin-polarised): 12 s on 16 vCPUs (AMD EPYC).", "pymatgen, Ewald sums of magnetic dipoles: 1 s on 4 vCPUs (AMD EPYC).", "Together these used 13 vCPU-minutes."]}}